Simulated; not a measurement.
{"material": "amorphous SiO₂/largely crystalline HfO₂ with an oxide layer of Tb", "family": "dipole layers between amorphous silica and largely crystalline hafnia", "design": {"dopant": "Tb", "codopant": null, "share": 50}, "added_cations_1e14_per_cm2": {"Tb": 7.26}, "method": "Learned potentials made this structure. NEP89 quenched the two films, and PET-MAD relaxed them, and then, with every mass set to 25 u, melted the middle of the stack at 5000 K, held it at 3200 K for 4.5 ps, cooled it to 1400 K in 9 ps and then to 100 K, and relaxed it. r²SCAN in our DFT code at 500 eV (PAW, Γ point, dipole correction) then relaxed it for up to 12 steps, towards 0.12 eV/Å. Atoms tagged 0 stayed where the potentials put them, and those tagged 2 moved as one body. The undoped stacks' and crystalline oxides' values were calculated beforehand in our DFT code, with the same PAW files. A threshold shift is the vacuum step of a blank, which is the same stack with a layer of HfO₂, less this stack's. The learned potential is poor for open 4f shells, so it melted Y in place of Tb, and only the DFT relaxation tells the two apart. There Tb is trivalent, with its 4f electrons held in the core, so their levels are left out of the gap.", "check_against_measurements": "This method missed its check: for six elements, differences between mean shifts were 0.32 V off, where 0.25 was allowed and predicting no change gives 0.44. That supports a large change's direction, and not its size. The other quantities are unchecked. No measured shift was compared for Tb.", "limits": "There is no silicon channel, gate metal or fixed charge, and the layer was put at the interface by hand. The potentials have no explicit long-range electrostatics. PET-MAD's energies favour large dipoles more than r²SCAN's do, so it probably exaggerates differences between layers. The slab's free faces can set its gap. The melt's height is fixed by an assumed volume for each oxide, which the added thickness mostly repeats.", "note": "This is one small glass. Its step scatters from glass to glass by 0.6 to 1.2 V, depending on the layer, so only the mean of many is a prediction. A state's shares are as our DFT code divides it among the atoms, and another division would give other shares.", "caution": "Some of these results are doubtful; see the notes after them.", "zero_of_the_shifts": "The blank only adds HfO₂ to HfO₂, which should shift nothing, yet its vacuum step lies 0.26 ± 0.05 V from that of the stack with no layer, for an unknown cause. So the zero of these shifts is unsure by about that much, and those from the blank were mostly more negative than the measured ones.", "threshold_shift_of_all_cells_V": {"mean": -0.387, "standard_error": 0.08, "cells": 128, "mean_from_the_stack_with_no_layer": -0.123}, "r2SCAN": {"vacuum_step_hafnia_less_silica_eV": -1.497, "slab_gap_eV": 3.934, "highest_filled_state_shares": {"O": 0.94, "Si": 0.01, "Hf": 0.03, "Tb": 0.02}, "lowest_empty_state_shares": {"O": 0.4, "Si": 0.0, "Hf": 0.6, "Tb": 0.0}, "threshold_shift_V": 0.95, "largest_force_left_eV_per_angstrom": 0.767, "dopants": {"Tb": {"effective_coordination_number": 5.47, "oxygen_bond_angstrom": 2.282, "share_of_its_oxygens_on_Si": 0.58, "share_of_its_oxygens_on_Hf": 0.52}}, "Si_O_Si_bridges": 39, "oxygens_on_one_Si": 18, "O_O_bonds": 0}, "structure_from_the_learned_potentials": {"cell_angstrom": [10.5, 10.5, 29.0], "elements": "O O Si Si O O O O O Si O O O Si Si Si O O Si O Si O O Si O Si O Si O O O O O O O Si Si O Si O Si Si Si O O O Si Si O Si O O O O Si O O Si O O O O O O Si O O O O O Si O Hf O O O O Hf Hf Hf O O O O O Hf O Hf O Hf O O O O Hf Hf O O Hf O O O Hf Hf Hf O O O O Hf O O Hf O O Hf Hf O O O O O O O O Hf O Hf O O O O Hf O O O Hf Hf O Hf O O Hf O Tb O O O O O Tb O O Tb O Tb O Tb Tb Tb O O O Tb", "tags": "01011100010100111110101100111011011000000010000101000001101110110101001122121222111121212111222212121112122211222112112212211112111212212221121211111111111111111111", "positions_angstrom": [[4.548, 9.423, 6.22], [9.864, 3.523, 9.312], [1.286, 8.733, 8.829], [0.523, 3.604, 10.479], [3.03, 0.843, 10.287], [1.459, 9.368, 10.267], [8.358, 1.677, 8.39], [8.595, 7.397, 7.683], [8.01, 4.345, 7.495], [4.707, 7.185, 10.044], [7.079, 8.586, 5.73], [5.246, 3.17, 15.921], [4.397, 6.359, 8.607], [4.321, 5.8, 7.11], [4.114, 5.413, 12.551], [2.935, 9.76, 10.816], [8.7, 8.423, 10.111], [8.538, 4.216, 12.067], [9.194, 5.452, 11.274], [0.946, 1.65, 8.372], [9.34, 7.283, 9.098], [2.76, 8.645, 8.141], [6.189, 1.385, 9.8], [2.245, 5.85, 14.959], [8.089, 6.135, 5.504], [7.242, 4.876, 6.15], [0.614, 2.633, 11.753], [2.416, 1.924, 9.182], [2.661, 5.626, 13.368], [6.336, 0.711, 5.248], [6.312, 7.325, 10.345], [4.035, 6.264, 11.183], [6.229, 2.314, 7.287], [1.642, 4.326, 15.254], [1.404, 0.988, 13.986], [0.662, 1.818, 6.761], [0.393, 9.435, 6.154], [3.767, 2.085, 8.222], [6.037, 2.273, 5.69], [2.039, 2.406, 6.185], [8.977, 3.139, 7.959], [6.831, 1.205, 8.288], [8.121, 3.682, 13.579], [0.237, 0.528, 5.855], [6.647, 10.227, 7.667], [4.456, 2.57, 5.549], [3.451, 2.866, 6.804], [7.58, 7.929, 11.212], [1.895, 8.942, 5.712], [5.078, 1.898, 16.836], [9.952, 2.892, 6.676], [6.951, 3.549, 5.178], [3.434, 4.455, 7.086], [9.718, 8.455, 5.561], [8.378, 7.651, 6.096], [3.126, 9.67, 14.972], [2.031, 3.381, 9.811], [3.227, 8.516, 6.567], [6.917, 2.673, 13.248], [0.288, 5.114, 11.157], [5.1, 0.376, 16.408], [3.613, 6.975, 6.24], [2.846, 9.684, 12.406], [3.807, 1.378, 13.285], [6.135, 9.835, 6.169], [8.811, 5.891, 9.757], [0.512, 7.299, 9.005], [8.541, 6.753, 12.077], [0.296, 9.447, 7.767], [5.799, 5.492, 6.544], [2.796, 0.146, 13.739], [4.081, 8.709, 10.29], [1.415, 0.071, 22.292], [5.25, 8.826, 21.813], [9.101, 10.496, 19.748], [0.047, 0.075, 23.765], [9.114, 3.587, 20.113], [9.252, 1.821, 23.392], [1.414, 7.072, 22.291], [9.252, 8.82, 23.395], [6.424, 7.323, 15.938], [3.869, 3.489, 19.992], [0.922, 6.768, 15.328], [8.959, 6.868, 16.33], [5.295, 7.074, 23.771], [7.624, 7.175, 17.942], [8.107, 0.071, 23.821], [5.138, 5.368, 19.699], [2.527, 1.821, 22.009], [10.268, 5.276, 19.657], [1.085, 10.487, 19.997], [6.402, 7.066, 20.019], [0.048, 7.074, 23.766], [8.107, 3.572, 23.819], [3.999, 8.82, 23.396], [6.664, 7.072, 22.297], [9.097, 6.962, 19.477], [10.5, 5.327, 21.808], [7.748, 0.105, 18.072], [7.775, 1.822, 22.009], [1.139, 7.009, 20.171], [9.151, 4.741, 17.867], [7.739, 3.545, 18.638], [1.415, 3.572, 22.292], [2.507, 6.95, 18.586], [8.106, 7.071, 23.822], [5.295, 0.073, 23.77], [7.776, 5.322, 22.008], [3.525, 6.433, 15.769], [4.937, 1.72, 19.783], [7.778, 8.821, 22.009], [5.296, 3.573, 23.771], [3.999, 5.321, 23.397], [3.884, 7.086, 20.032], [1.138, 2.046, 18.208], [4.0, 1.82, 23.398], [5.042, 8.862, 19.673], [6.397, 8.866, 18.103], [0.0, 8.826, 21.809], [5.249, 5.326, 21.814], [0.5, 10.326, 16.433], [0.047, 3.573, 23.764], [2.854, 3.572, 23.819], [3.713, 2.06, 17.804], [8.983, 8.878, 17.848], [10.262, 1.752, 19.685], [6.394, 3.638, 20.168], [6.664, 0.07, 22.298], [3.84, 0.075, 19.648], [8.815, 1.919, 18.216], [6.354, 0.118, 20.115], [2.855, 0.071, 23.82], [10.388, 8.401, 16.243], [10.5, 1.826, 21.807], [2.528, 8.822, 22.005], [8.026, 0.377, 16.208], [9.251, 5.321, 23.394], [6.663, 3.572, 22.297], [5.248, 1.827, 21.813], [2.438, 3.619, 18.58], [7.885, 5.037, 14.558], [2.854, 7.071, 23.819], [10.234, 8.79, 19.644], [2.527, 5.322, 22.007], [7.866, 7.479, 14.194], [3.74, 5.28, 18.2], [5.323, 5.818, 13.524], [9.45, 8.987, 14.594], [1.202, 5.3, 18.148], [6.531, 5.294, 18.028], [9.735, 0.724, 14.908], [1.17, 3.637, 20.181], [3.678, 8.579, 17.966], [2.108, 2.996, 13.251], [6.23, 1.97, 18.101], [9.949, 4.888, 15.856], [1.067, 8.399, 18.064], [4.735, 8.784, 16.08], [2.197, 0.074, 17.935], [5.541, 5.279, 15.623], [7.134, 8.752, 12.499], [4.069, 3.813, 12.2], [9.373, 3.02, 14.458], [5.437, 2.061, 11.807]]}, "structure_after_r2SCAN": {"cell_angstrom": [10.5, 10.5, 29.0], "elements": "O O Si Si O O O O O Si O O O Si Si Si O O Si O Si O O Si O Si O Si O O O O O O O Si Si O Si O Si Si Si O O O Si Si O Si O O O O Si O O Si O O O O O O Si O O O O O Si O Hf O O O O Hf Hf Hf O O O O O Hf O Hf O Hf O O O O Hf Hf O O Hf O O O Hf Hf Hf O O O O Hf O O Hf O O Hf Hf O O O O O O O O Hf O Hf O O O O Hf O O O Hf Hf O Hf O O Hf O Tb O O O O O Tb O O Tb O Tb O Tb Tb Tb O O O Tb", "tags": "01011100010100111110101100111011011000000010000101000001101110110101001122121222111121212111222212121112122211222112112212211112111212212221121211111111111111111111", "positions_angstrom": [[4.548, 9.423, 6.22], [9.882, 3.518, 9.27], [1.286, 8.733, 8.829], [0.507, 3.505, 10.443], [3.036, 0.795, 10.276], [1.471, 9.342, 10.278], [8.358, 1.677, 8.39], [8.595, 7.397, 7.683], [8.01, 4.345, 7.495], [4.77, 7.181, 9.973], [7.079, 8.586, 5.73], [5.413, 2.902, 15.363], [4.397, 6.359, 8.607], [4.321, 5.8, 7.11], [4.313, 5.282, 12.407], [2.972, 9.699, 10.773], [8.761, 8.376, 10.123], [8.36, 3.986, 11.72], [9.111, 5.277, 11.097], [0.946, 1.65, 8.372], [9.365, 7.263, 9.071], [2.76, 8.645, 8.141], [6.192, 1.314, 9.78], [2.252, 5.669, 14.61], [8.089, 6.135, 5.504], [7.242, 4.876, 6.15], [0.558, 2.425, 11.606], [2.428, 1.904, 9.186], [2.811, 5.449, 13.096], [6.336, 0.711, 5.248], [6.377, 7.322, 10.125], [4.203, 6.211, 11.112], [6.229, 2.314, 7.287], [1.853, 4.096, 14.952], [1.416, 0.859, 13.731], [0.662, 1.818, 6.761], [0.393, 9.435, 6.154], [3.767, 2.085, 8.222], [6.037, 2.273, 5.69], [2.039, 2.406, 6.185], [8.977, 3.139, 7.959], [6.831, 1.205, 8.288], [8.267, 3.373, 13.282], [0.237, 0.528, 5.855], [6.647, 10.227, 7.667], [4.456, 2.57, 5.549], [3.451, 2.866, 6.804], [7.567, 7.847, 11.116], [1.895, 8.942, 5.712], [5.242, 1.604, 16.238], [9.952, 2.892, 6.676], [6.951, 3.549, 5.178], [3.434, 4.455, 7.086], [9.718, 8.455, 5.561], [8.378, 7.651, 6.096], [3.014, 9.619, 14.959], [2.061, 3.356, 9.85], [3.227, 8.516, 6.567], [7.273, 2.101, 13.119], [0.219, 4.969, 11.205], [5.293, 0.122, 15.712], [3.613, 6.975, 6.24], [2.971, 9.516, 12.367], [3.852, 1.229, 13.224], [6.135, 9.835, 6.169], [8.867, 5.818, 9.599], [0.512, 7.299, 9.005], [8.417, 6.544, 11.888], [0.296, 9.447, 7.767], [5.799, 5.492, 6.544], [2.803, 0.03, 13.646], [4.131, 8.686, 10.23], [1.559, -0.263, 21.692], [5.394, 8.491, 21.213], [9.25, 10.188, 19.218], [0.191, -0.259, 23.165], [9.266, 3.243, 19.588], [9.396, 1.487, 22.792], [1.558, 6.737, 21.691], [9.396, 8.485, 22.795], [6.432, 6.944, 15.757], [3.989, 3.191, 19.36], [0.852, 6.473, 14.761], [9.003, 6.564, 15.893], [5.439, 6.74, 23.171], [7.686, 6.898, 17.533], [8.251, -0.263, 23.22], [5.247, 4.995, 19.118], [2.671, 1.487, 21.408], [10.429, 4.972, 19.096], [1.228, 10.164, 19.4], [6.553, 6.733, 19.441], [0.192, 6.74, 23.165], [8.251, 3.238, 23.219], [4.144, 8.486, 22.796], [6.808, 6.737, 21.697], [9.264, 6.656, 18.985], [10.644, 4.993, 21.208], [7.87, -0.205, 17.583], [7.919, 1.487, 21.408], [1.326, 6.693, 19.547], [9.26, 4.461, 17.414], [7.899, 3.197, 18.136], [1.559, 3.237, 21.691], [2.661, 6.642, 17.862], [8.25, 6.736, 23.222], [5.44, -0.261, 23.169], [7.92, 4.988, 21.408], [3.352, 6.422, 15.551], [5.052, 1.409, 19.192], [7.922, 8.486, 21.409], [5.44, 3.239, 23.171], [4.143, 4.986, 22.797], [4.033, 6.71, 19.332], [1.268, 1.743, 17.582], [4.144, 1.486, 22.798], [5.107, 8.587, 19.105], [6.476, 8.637, 17.604], [0.144, 8.491, 21.208], [5.393, 4.992, 21.214], [0.388, 10.06, 15.949], [0.191, 3.238, 23.163], [2.998, 3.238, 23.219], [3.844, 1.731, 17.16], [9.05, 8.555, 17.372], [10.426, 1.418, 19.096], [6.513, 3.265, 19.612], [6.808, -0.264, 21.697], [3.953, -0.211, 19.084], [8.966, 1.602, 17.65], [6.483, -0.165, 19.542], [2.999, -0.263, 23.22], [10.369, 8.129, 15.711], [10.644, 1.492, 21.206], [2.672, 8.487, 21.405], [8.041, 0.057, 15.707], [9.395, 4.987, 22.793], [6.807, 3.238, 21.697], [5.392, 1.492, 21.213], [2.545, 3.282, 17.931], [7.978, 4.682, 14.252], [2.998, 6.737, 23.218], [10.405, 8.48, 19.067], [2.671, 4.987, 21.406], [7.767, 7.048, 13.978], [3.958, 4.888, 17.481], [5.434, 5.786, 13.444], [9.408, 8.667, 14.107], [1.344, 4.986, 17.541], [6.662, 4.913, 17.549], [9.651, 0.439, 14.362], [1.326, 3.307, 19.566], [3.801, 8.352, 17.427], [2.189, 2.836, 13.0], [6.354, 1.648, 17.527], [10.064, 4.612, 15.434], [1.195, 8.072, 17.426], [4.896, 8.563, 15.592], [2.275, -0.251, 17.163], [5.336, 5.022, 15.575], [7.028, 8.568, 12.419], [4.341, 3.684, 12.082], [9.65, 2.835, 14.034], [5.582, 1.857, 11.804]]}, "notes_on_the_results": {"known_limit": "Where our DFT code holds a lanthanide's 4f shell in the core, it uses pslibrary's PAW files with an added f projector. That projector was set by agreement with VASP, so a repeat in VASP isn't wholly independent. "}, "run_times": ["melt and quench of 2 cells with the learned potential PET-MAD, 64 runs (164 atoms): 2,140 to 5,360 s each on 4 vCPUs (AMD EPYC, Intel Xeon).", "r²SCAN relaxation in our DFT code, 128 runs (164 atoms): 125 to 1,209 s each on 16 vCPUs (AMD EPYC, Intel Xeon).", "HSE06 single point in our DFT code, 4 runs (164 atoms): 485 to 1,834 s each on 16 vCPUs (AMD EPYC, Intel Xeon)."]}